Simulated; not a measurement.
{"formula": "BiNiO(AsO4)", "space_group": "P-1", "property": "lattice thermal conductivity", "of": {"temperature_K": 300}, "method": {"name": "the phonons' Boltzmann equation with three-phonon, four-phonon and isotope scattering but none by spins, and wave-like tunnelling between branches, on forces from r²SCAN+U", "program": "The DFT code, phono3py 4.13 and FourPhonon 1.3, with our own scripts for the force constants", "known_error": "In our test of r²SCAN near 300 K on 44 crystals that are bonded in three dimensions, it lay typically 13% above single crystals' measured values and 50% above polycrystals', and one in ten was off by a factor of 2. None of those was a metal or a magnet, or held hydrogen."}, "notes": ["The conductivity is a mean over directions, for the perfect lattice as it is at 0 K, whether or not that survives to this temperature.", "The force constants were fitted to the forces in 70 randomly displaced supercells, with Born charges found by perturbation theory with PBEsol+U, on the crystal as relaxed in that, with a U of 6.2 eV on Ni.", "The forces are those of the antiferromagnetic state that was calculated, at 0 K. Heat that the spins carry is left out, and so is their scattering of phonons. That scattering would lower the lattice's part, above all where the spins are disordered. In our test at 300 K, MnF₂, MnO and MnTe, and NiO and Fe₂O₃ with a U, came out at 0.7 to 1.4 times their measured conductivities, but Cr₂O₃ at 3.4 times.", "The strongest bonds set the cubic forces' share, which says little of a loosely held atom.", "The carriers' medians are weighted by the heat that each mode carries, and that of the free path needn't be the product of the other two. These medians follow whichever modes still carry the heat, so more scattering can raise them.", "Branches are counted from the lowest at each wavevector.", "The phonons' mesh has 441 wavevectors, and a listed mode's share of the heat is that of all its equivalent wavevectors together. The modes nearest Γ also stand for the longer waves that the mesh misses, so their shares, and those of the lowest frequencies, depend on the mesh.", "Tunnelling between branches is in the conductivity, and is left out of the shares of the heat and of the medians.", "The grains' walls are taken to scatter every phonon. The values by axis within one grain have the bulk crystal's tunnelling.", "The heat capacity and the diffusivity too are the vibrations' alone.", "Wavevectors q are in the reciprocal axes of the conventional cell.", "The vibrations are calculated without spin–orbit coupling, which can shift them with such heavy atoms.", "The remaining notes are on the crystal's structure and ground state.", "In our tests on oxides of divalent Mn or Ni, the gap in r²SCAN with a U was mostly too narrow, by up to 1.8 eV.", "With spin–orbit coupling a gap in r²SCAN+U is usually too narrow, so it needn't be nearer the real one than the gap without.", "r²SCAN+U can choose the wrong magnetic order, or give one to a crystal that really has none."], "caution": "The crystal's structure or ground state is in some doubt; see the notes after the results.", "values": {"conductivity_W_per_m_K": 4.9, "conductivity_by_axis_W_per_m_K": {"a": 5.3, "b": 4.7, "c": 4.9}, "principal_conductivities_W_per_m_K": [4.1, 5.0, 5.7], "isotopically_pure_conductivity_W_per_m_K": 4.9, "conductivity_in_100_nm_grains_W_per_m_K": 3.0, "conductivity_by_axis_within_one_100_nm_grain_W_per_m_K": {"a": 3.0, "b": 3.2, "c": 3.0}, "frequency_below_which_heat_is_carried_in_100_nm_grains_cm-1": {"50%": 53, "90%": 182}, "percent_of_heat_by_the_lowest_three_branches_in_100_nm_grains": 70, "lattice_thermal_diffusivity_mm2_per_s": 2.0, "isochoric_heat_capacity_MJ_per_m3_K": 2.41, "heat_carriers": {"median_free_path_nm": 53, "median_speed_km_per_s": 2.3, "median_lifetime_ps": 21, "percent_of_heat_capacity_that_carries_half_the_heat": 0.64}, "frequency_below_which_heat_is_carried_cm-1": {"50%": 41, "90%": 141}, "percent_of_heat_by_frequency_cm-1": {"0 to 25": 20, "25 to 50": 42, "50 to 75": 19, "75 to 100": 5, "100 to 125": 2, "125 to 150": 3, "150 to 175": 2, "175 to 200": 1, "200 to 225": 1, "over 225": 4}, "percent_of_heat_by_branch": {"1": 33, "2": 28, "3": 21, "4": 3, "5": 2, "6": 1, "7 to 48": 13}, "modes_that_carry_the_most_heat": [{"branch": 2, "at": "q = (1/9, 0, 0)", "equivalent_wavevectors": 2, "frequency_cm-1": 21, "speed_km_per_s": 2.7, "lifetime_ps": 130, "percent_of_heat": 3.2}, {"branch": 3, "at": "q = (0, 0, 1/7)", "equivalent_wavevectors": 2, "frequency_cm-1": 36, "speed_km_per_s": 4.3, "lifetime_ps": 40, "percent_of_heat": 2.5}, {"branch": 1, "at": "q = (1/9, 0, 0)", "equivalent_wavevectors": 2, "frequency_cm-1": 14, "speed_km_per_s": 2.0, "lifetime_ps": 170, "percent_of_heat": 2.3}, {"branch": 1, "at": "q = (0, 1/7, 0)", "equivalent_wavevectors": 2, "frequency_cm-1": 18, "speed_km_per_s": 2.3, "lifetime_ps": 120, "percent_of_heat": 2.2}, {"branch": 3, "at": "q = (1/9, 0, 0)", "equivalent_wavevectors": 2, "frequency_cm-1": 35, "speed_km_per_s": 4.5, "lifetime_ps": 32, "percent_of_heat": 2.2}, {"branch": 3, "at": "q = (1/9, 0, −1/7)", "equivalent_wavevectors": 2, "frequency_cm-1": 43, "speed_km_per_s": 4.5, "lifetime_ps": 29, "percent_of_heat": 2.1}, {"branch": 1, "at": "q = (1/9, 0, −1/7)", "equivalent_wavevectors": 2, "frequency_cm-1": 20, "speed_km_per_s": 2.3, "lifetime_ps": 100, "percent_of_heat": 2.0}, {"branch": 2, "at": "q = (1/9, 0, −1/7)", "equivalent_wavevectors": 2, "frequency_cm-1": 23, "speed_km_per_s": 2.8, "lifetime_ps": 73, "percent_of_heat": 2.0}], "heat_capacity_weighted_anharmonic_linewidth_percent_of_frequency": 1.9, "cubic_forces_at_classical_thermal_displacements_percent_of_harmonic": 15, "four_phonon_percent_of_heat_carrying_phonons_scattering": 5, "tunnelling_percent_of_conductivity": 5}, "structure": {"cell": {"a": 5.248, "b": 6.73, "c": 6.843, "alpha": 111.32, "beta": 107.17, "gamma": 95.77}, "sites": [["Bi", "2i", 0.0949, 0.2656, 0.0346], ["Ni", "2i", 0.3323, 0.8647, 0.7379], ["As", "2i", 0.3419, 0.3126, 0.6108], ["O", "2i", 0.0825, 0.2754, 0.3745], ["O", "2i", 0.2326, 0.1516, 0.7256], ["O", "2i", 0.2691, -0.0013, 0.0474], ["O", "2i", 0.3676, 0.7385, 0.4299], ["O", "2i", 0.416, 0.5817, 0.7966]], "relaxed_in": "r²SCAN+U (U = 2.4 eV on Ni)", "starting_structure": "a measured one from the Crystallography Open Database"}, "ground_state": {"method": "r²SCAN+U", "program": "dft", "energy_above_hull_meV_per_atom": 0, "magnetic_order": "antiferromagnetic"}, "notes_on_the_results": {"notes": ["The direction of the lowest principal value lies 48° from b.", "The conductivity would be 5% higher without four-phonon scattering, and unchanged in the relaxation-time approximation.", "Our own correction for the longest sound waves, which phono3py's mesh samples poorly, gives 16% of the conductivity.", "Tunnelling isn't calculated again for the mean values without four-phonon scattering, with one isotope of each element and in grains, but is held at 0.24 W/(m K).", "By the fitted force constants, the lowest optical mode at Γ is 66 cm⁻¹, moving the atoms mostly along c, with 90% of its kinetic energy on Bi; and the lowest mode of the waves that double the cell, at q = (0, 1/2, 1/2), is 35 cm⁻¹, with 66% of its kinetic energy on Bi, 12% on O, 12% on As and 10% on Ni. Under 40 cm⁻¹ the fit can be off by tens of cm⁻¹, and can hide a weak instability.", "A separate calculation of its harmonic spectrum, by frozen waves, found no imaginary mode at its own wavevectors.", "The remaining notes are on the crystal's structure and ground state.", "The ground state's band edges weren't searched for again with spin–orbit coupling, so its gap with that may be too wide."]}, "run_times": {"this_property": ["Drawing of randomly displaced supercells: 5 s on 4 vCPUs (Intel Xeon).", "r²SCAN+U single point, 74 runs (spin-polarised): from 27 s (96 atoms, 2 k-points) to 4.2 min (160 atoms, 4 k-points) on 16 vCPUs (AMD EPYC), summing to 97 min.", "PBEsol+U single point, 2 runs (32 atoms, spin-polarised): 13 s (36 k-points) and 35 s (120 k-points) on 16 vCPUs (AMD EPYC).", "PBEsol+U relaxation (32 atoms, 36 k-points, spin-polarised, 6 steps): 25 s on 16 vCPUs (AMD EPYC).", "PBEsol+U single point with band energies, 3 runs (32 atoms, 120 k-points, spin-polarised): from 34 s (bands at 30 k-points) to 66 s (bands at 82 k-points) on 16 vCPUs (AMD EPYC), summing to 2.6 min.", "PBEsol+U DFPT permittivity and Born charges with their ground state (32 atoms, 36 k-points, 144-point k-mesh for the field's response in a reduced basis, spin-polarised): 10 min on 32 vCPUs (AMD EPYC).", "phono3py and FourPhonon, phonon Boltzmann transport with three-phonon scattering and randomly sampled four-phonon processes, after a fit of force constants to given forces (16 atoms, 441 three-phonon q-points): 12 min on 16 vCPUs (AMD EPYC).", "Together these used 35 vCPU-hours."]}}